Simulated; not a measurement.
{"conductor": "TaC (rock salt)", "space_group": "Fm-3m (225)", "shape": "a free-standing (100) film", "atoms_in_the_bare_cut's_repeat": "Ta4C4", "nominal_thickness_nm_at_r²SCAN's_lattice": 0.89, "series": ["The (100) films of TaC (rock salt)"], "about": "The ballistic conductance counts the channels that are open along the current, with the atoms at rest. It's the most that this perfect periodic structure could pass, with ideal contacts, and isn't a resistivity: a real line conducts far less once it's longer than a mean free path, and roughness can scatter its surface's states most.", "method": "Plane-wave PAW DFT in VASP, in r²SCAN, PBEsol, RPBE and PBEsol+SOC, at 450 eV, with the datasets C and Ta_pv, about 15 Å of vacuum and no dipole correction. The structure is r²SCAN's, and in PBEsol and RPBE it's scaled evenly to that method's own bulk volume, without being relaxed again. PBEsol+SOC adds spin–orbit coupling to PBEsol's converged potential, without further self-consistency. The self-consistent run, which gives the work function, has a Gaussian smearing of 0.06 eV, and k-points that span 60 Å or more. In its fixed potential we took the bands and their slopes at 330 k-points in r²SCAN, on a mesh that is 2 times as fine near the Fermi level. Our own script then continued each level linearly across its cell of that mesh, found the chemical potential at 300 K, and averaged the number of open channels over the electrons' energies. The bulk's values are calculated likewise, along the same direction. The nominal thickness is that of a layer that holds the conductor's atoms at the bulk's mean volume for an atom. The excess energy is at 0 K, over as much of the bulk crystal as its atoms make. 1 fΩ m² is 10⁻¹⁵ Ω m², and one quantum is 77.5 µS.", "structure_found_by": "It's a flat cut through the crystal. It keeps r²SCAN's bulk lattice along its plane, in the shortest repeat. PBEsol relaxed all its atoms, both as cut and from a shaken start with no symmetry. The shaken one ended no lower, to within 5 meV, so r²SCAN then relaxed the other. Longer repeats and other packings weren't searched, so it needn't be the lowest form, and a real film might reconstruct or break up. r²SCAN's relaxation has 0.1 eV of smearing, and k-points that span 40 Å or more. With those it also tried a start with parallel moments and one with mixed signs. No moment of 0.1 μB stayed that lowers the cell by 3 meV, so the final runs start with no spin.", "tests": "Our sums gave free electrons' exact conductance within 1% in one, two and three dimensions, but they can miscount at a node or a small gap, usually upwards, unless the mesh there is very fine. Several metals' bulk conductances are within about 1% of those that a second code, our DFT code, gave by another method, and CoSi's and CuAl2's within 3%. A finer mesh moved most tested bulks' by at most about 1%. In seven films, of Cu, Ru, Mo, NiAl, MoP, CoSi and NbAs, a cutoff of 600 eV, 5 Å more vacuum, denser k-points or a finer mesh for the bands moved r²SCAN's conductance by at most 1.1%, its excess energy by 0.4% and its work function by 0.03 eV (0.7%). ", "lab_check": "The conductance hasn't been checked against measurements. The work functions missed our check, on 24 clean faces of ten elements, in films of 1.5 nm or more, against Derry, Kern and Worth's recommended values (as arXiv:1902.07811 quotes them). On average r²SCAN's were 0.28 eV (5.9%) off, PBEsol's 0.20 eV (4.2%) and RPBE's 0.41 eV (8.7%), mostly too low, where our mark was 5%. Their changes between faces were 38 to 43% off, against a mark of 35%, though about 89% had the right sign.", "results": {"r²SCAN": {"ballistic_conductance_along": {"[011]": {"in_quanta_of_2e2_over_h_per_nm_of_width": 11.6, "per_area_of_the_cross_section_per_fOhm_m2": 1.01, "the_bulk's_per_fOhm_m2": 1.07, "over_the_bulk's": 0.937, "quanta_with_the_chemical_potential_shifted_by_eV": {"-0.2": 11.1, "-0.1": 11.4, "+0.1": 11.8, "+0.2": 12.0}, "conductivity_over_the_bulk's_if_all_states_had_one_lifetime": 0.825}, "[001]": {"in_quanta_of_2e2_over_h_per_nm_of_width": 10.2, "per_area_of_the_cross_section_per_fOhm_m2": 0.886, "the_bulk's_per_fOhm_m2": 0.941, "over_the_bulk's": 0.942, "quanta_with_the_chemical_potential_shifted_by_eV": {"-0.2": 9.69, "-0.1": 9.96, "+0.1": 10.5, "+0.2": 10.8}, "conductivity_over_the_bulk's_if_all_states_had_one_lifetime": 0.825}}, "density_of_states_at_the_chemical_potential_per_eV_and_atom_of_the_conductor": 0.268, "the_bulk's_density_of_states": 0.3, "work_function_eV": 3.44, "excess_energy_eV_per_atom": 0.255, "excess_energy_per_nominal_surface_J_m2": 1.64}, "PBEsol": {"lengths_scaled_by": 0.9945, "ballistic_conductance_along": {"[011]": {"in_quanta_of_2e2_over_h_per_nm_of_width": 11.7, "per_area_of_the_cross_section_per_fOhm_m2": 1.02, "the_bulk's_per_fOhm_m2": 1.08, "over_the_bulk's": 0.942, "quanta_with_the_chemical_potential_shifted_by_eV": {"-0.2": 11.1, "-0.1": 11.4, "+0.1": 11.9, "+0.2": 12.2}, "conductivity_over_the_bulk's_if_all_states_had_one_lifetime": 0.817}, "[001]": {"in_quanta_of_2e2_over_h_per_nm_of_width": 10.5, "per_area_of_the_cross_section_per_fOhm_m2": 0.916, "the_bulk's_per_fOhm_m2": 0.951, "over_the_bulk's": 0.963, "quanta_with_the_chemical_potential_shifted_by_eV": {"-0.2": 9.82, "-0.1": 10.2, "+0.1": 10.8, "+0.2": 11.1}, "conductivity_over_the_bulk's_if_all_states_had_one_lifetime": 0.817}}, "density_of_states_at_the_chemical_potential_per_eV_and_atom_of_the_conductor": 0.29, "the_bulk's_density_of_states": 0.309, "work_function_eV": 3.62, "excess_energy_eV_per_atom": 0.282, "excess_energy_per_nominal_surface_J_m2": 1.83}, "RPBE": {"lengths_scaled_by": 1.0068, "ballistic_conductance_along": {"[011]": {"in_quanta_of_2e2_over_h_per_nm_of_width": 11.6, "per_area_of_the_cross_section_per_fOhm_m2": 0.997, "the_bulk's_per_fOhm_m2": 1.06, "over_the_bulk's": 0.942, "quanta_with_the_chemical_potential_shifted_by_eV": {"-0.2": 11.0, "-0.1": 11.3, "+0.1": 11.8, "+0.2": 12.0}, "conductivity_over_the_bulk's_if_all_states_had_one_lifetime": 0.823}, "[001]": {"in_quanta_of_2e2_over_h_per_nm_of_width": 10.3, "per_area_of_the_cross_section_per_fOhm_m2": 0.886, "the_bulk's_per_fOhm_m2": 0.929, "over_the_bulk's": 0.955, "quanta_with_the_chemical_potential_shifted_by_eV": {"-0.2": 9.73, "-0.1": 10.0, "+0.1": 10.6, "+0.2": 10.9}, "conductivity_over_the_bulk's_if_all_states_had_one_lifetime": 0.823}}, "density_of_states_at_the_chemical_potential_per_eV_and_atom_of_the_conductor": 0.294, "the_bulk's_density_of_states": 0.321, "work_function_eV": 3.37, "excess_energy_eV_per_atom": 0.214, "excess_energy_per_nominal_surface_J_m2": 1.35}, "PBEsol+SOC": {"lengths_scaled_by": 0.9945, "ballistic_conductance_along": {"[011]": {"in_quanta_of_2e2_over_h_per_nm_of_width": 11.5, "per_area_of_the_cross_section_per_fOhm_m2": 1.0, "the_bulk's_per_fOhm_m2": 1.08, "over_the_bulk's": 0.93, "quanta_with_the_chemical_potential_shifted_by_eV": {"-0.2": 10.3, "-0.1": 11.2, "+0.1": 11.7, "+0.2": 11.9}, "conductivity_over_the_bulk's_if_all_states_had_one_lifetime": 0.783}, "[001]": {"in_quanta_of_2e2_over_h_per_nm_of_width": 10.4, "per_area_of_the_cross_section_per_fOhm_m2": 0.906, "the_bulk's_per_fOhm_m2": 0.948, "over_the_bulk's": 0.956, "quanta_with_the_chemical_potential_shifted_by_eV": {"-0.2": 9.05, "-0.1": 10.1, "+0.1": 10.7, "+0.2": 10.9}, "conductivity_over_the_bulk's_if_all_states_had_one_lifetime": 0.783}}, "density_of_states_at_the_chemical_potential_per_eV_and_atom_of_the_conductor": 0.307, "the_bulk's_density_of_states": 0.312}}, "agreement_on_the_conductance_per_area": {"[011]": {"range_across_methods_as_percent_of_their_mean": 2, "it_is": "below the bulk's in every method"}, "[001]": {"range_across_methods_as_percent_of_their_mean": 3, "it_is": "below the bulk's in every method"}}, "inside_the_film": {"about": "In r²SCAN. The shares of the conductance along [011] weigh each state by its projections on the atoms' spheres, which favour d orbitals.", "layers": 4, "spacings_of_the_top_layers_in_the_bulk_and_here_A": [[2.234, 2.204], [2.234, 2.207], [2.234, 2.204]], "percent_of_the_conductance_by_layer_from_the_top": [["TaC", 22.8], ["TaC", 27.2], ["TaC", 27.2], ["TaC", 22.8]]}, "structure_in_r²SCAN": {"repeat_A": [[3.1587, 0.0, 0.0], [0.0, 3.1587, 0.0]], "currents'_directions": {"[011]": [1.0, 0.0, 0.0], "[001]": [0.707, 0.707, 0.0]}, "atoms_A": [["C", 0.0, 0.0, 7.446], ["Ta", 1.579, 1.579, 7.638], ["C", 1.579, 1.579, 9.677], ["Ta", 0.0, 0.0, 9.816], ["C", 0.0, 0.0, 12.023], ["Ta", 1.579, 1.579, 11.884], ["C", 1.579, 1.579, 14.254], ["Ta", 0.0, 0.0, 14.062]]}, "run_times": ["r²SCAN relaxation of a bulk crystal, in VASP, 2 runs (2 atoms): 13 to 32 s each on 16 vCPUs (AMD EPYC, Intel Xeon).", "r²SCAN bands of a bulk crystal, in VASP (2 atoms): 261 s on 16 vCPUs (Intel Xeon).", "PBEsol relaxation of a bulk crystal, in VASP, 2 runs (2 atoms): 7 to 17 s each on 16 vCPUs (AMD EPYC, Intel Xeon).", "PBEsol bands of a bulk crystal, in VASP (2 atoms): 81 s on 16 vCPUs (Intel Xeon).", "RPBE relaxation of a bulk crystal, in VASP, 2 runs (2 atoms): 14 to 15 s each on 16 vCPUs (AMD EPYC, Intel Xeon).", "RPBE bands of a bulk crystal, in VASP (2 atoms): 110 s on 16 vCPUs (Intel Xeon).", "PBEsol bands with spin–orbit coupling of a bulk crystal, in VASP (2 atoms): 362 s on 16 vCPUs (Intel Xeon).", "PBEsol relaxation of a film, in VASP, 2 runs (8 atoms): 89 to 268 s each on 16 vCPUs (AMD EPYC).", "r²SCAN relaxation of a film, in VASP (8 atoms): 263 s on 16 vCPUs (AMD EPYC).", "r²SCAN single point of a film, in VASP, 2 runs (8 atoms): 181 to 247 s each on 16 vCPUs (AMD EPYC, Intel Xeon).", "r²SCAN bands of a film, in VASP (8 atoms): 858 s on 16 vCPUs (Intel Xeon).", "r²SCAN single point of a bulk crystal, in VASP (2 atoms): 70 s on 16 vCPUs (Intel Xeon).", "PBEsol bands of a film, in VASP (8 atoms): 438 s on 16 vCPUs (AMD EPYC).", "PBEsol single point of a bulk crystal, in VASP (2 atoms): 22 s on 16 vCPUs (AMD EPYC).", "RPBE bands of a film, in VASP (8 atoms): 393 s on 16 vCPUs (AMD EPYC).", "RPBE single point of a bulk crystal, in VASP (2 atoms): 25 s on 16 vCPUs (AMD EPYC).", "PBEsol bands with spin–orbit coupling of a film, in VASP (8 atoms): 1,604 s on 16 vCPUs (AMD EPYC)."]}